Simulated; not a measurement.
{"formula": "Ba2SiS4", "space_group": "Ama2", "property": "refractive index and optical absorption", "method": {"name": "r²SCAN+rVV10 by independent particles, moved to HSE06's gap, without excitons, local fields, phonons or spin–orbit coupling", "program": "dft", "known_error": "In our tests on 54 crystals with direct gaps over 1.2 eV, it missed the refractive index measured below the gap by 3% on average, while Abbe numbers were about a quarter too high, and absorption near the edge was often only half the measured."}, "notes": ["The remaining notes are on the crystal's structure and ground state.", "The gap in r²SCAN+rVV10 is typically 20 to 30% too narrow, by our tests."], "caution": "The crystal's structure or ground state is in some doubt; see the notes after the results.", "structure": {"cell": {"a": 10.071, "b": 10.545, "c": 7.379}, "sites": [["Ba", "4a", 0, 0, 0], ["Ba", "4b", 0.25, 0.1798, 0.4483], ["Si", "4b", 0.25, 0.2804, 0.9633], ["S", "4b", 0.25, 0.0994, 0.8344], ["S", "4b", 0.25, 0.4167, 0.7469], ["S", "8c", 0.0751, 0.2939, 0.1256]], "relaxed_in": "r²SCAN+rVV10", "starting_structure": "a calculated one from the Open Quantum Materials Database"}, "values": {"refractive_index_at_long_wavelengths": 2.12, "electronic_permittivity": 4.48, "refractive_index_at_589_nm": 2.19, "refractive_index_at_589_nm_by_polarisation": {"along a": 2.19, "along b": 2.16, "along c": 2.21}, "birefringence_at_long_wavelengths": 0.041, "birefringence_at_589_nm": 0.045, "abbe_number": 22, "onset_of_direct_absorption_at_1_per_μm_eV": 4.36, "onset_above_band_gap_eV": 0.27, "onset_of_direct_absorption_at_10_per_μm_eV": 4.71, "direct_absorption_at_589_nm_per_μm": 0, "efficiency_of_an_ideal_solar_cell_0.5_μm_thick_by_direct_absorption_percent": 0.0}, "ground_state": {"method": "r²SCAN+rVV10", "program": "dft", "energy_above_hull_meV_per_atom": 71, "magnetic_order": "none"}, "notes_on_the_results": {"notes": ["Every transition is moved up by 0.69 eV, which makes the least direct gap 4.30 eV, as in HSE06. The band gap in HSE06 is 4.09 eV, and without phonons nothing is absorbed between the two.", "The transition across r²SCAN+rVV10's least direct gap, at Γ, is forbidden or nearly so: its Kane energy 2|p|²/m is under 0.01 eV. The first transition at that point whose mean Kane energy is 1 eV or more lies 0.32 eV higher.", "The polarisations' onsets lie close together: their spread, from where one reaches 1 per μm to where all do, is 0.03 eV.", "Up to 11 eV, the mean ε₂, smoothed by 0.1 eV, has a peak of 7.6 at 7.8 eV.", "The onsets share the error of HSE06's gap. In our tests on crystals other than halides to which it gave 4 to 6 eV, HSE06 missed 14 measured band gaps by 0.4 eV on average, nearly always too narrow, and 28 edges of absorption by as much, either way.", "The remaining notes are on the crystal's structure and ground state.", "The crystal lies 71 meV per atom above another structure of this formula, one built by analogy with a form of Sr₂SiS₄, in space group P2_1/m.", "Another structure of this formula, one from the Materials Project in space group Pnma, lies 67 meV per atom below the crystal."]}, "run_times": {"this_property": ["HSE06 single point with band energies (14 atoms, 18 k-points, bands at 6 k-points): 20 s on 16 vCPUs (Intel Xeon).", "r²SCAN+rVV10 single point with independent-particle optics (14 atoms, 48 k-points, 24-point k-mesh for the optics, 138 bands, k·p interpolation between the k-points): 1.8 min on 4 vCPUs (Intel Xeon).", "r²SCAN+rVV10 single point with independent-particle optics (14 atoms, 48 k-points, 1 k-point for the optics, 55 empty bands): 61 s on 4 vCPUs (Intel Xeon).", "Together these used 16 vCPU-minutes."]}}